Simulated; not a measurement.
{"material": "amorphous SiO₂/largely crystalline HfO₂ with an oxide layer of 75% Sr and 25% B", "family": "dipole layers between amorphous silica and largely crystalline hafnia", "design": {"dopant": "B", "codopant": "Sr", "share": 75}, "added_cations_1e14_per_cm2": {"B": 1.81, "Sr": 5.44}, "method": "Learned potentials made this structure. NEP89 quenched the two films, and PET-MAD relaxed them, and then, with every mass set to 25 u, melted the middle of the stack at 5000 K, held it at 3200 K for 4.5 ps, cooled it to 1400 K in 9 ps and then to 100 K, and relaxed it. r²SCAN at 500 eV (PAW, Γ point, dipole correction) then relaxed it for up to 12 steps, towards 0.12 eV/Å. Atoms tagged 0 stayed where the potentials put them, and those tagged 2 moved as one body. The undoped stacks' and crystalline oxides' values were calculated beforehand in the DFT code, with the same PAW files. A threshold shift is the vacuum step of a blank, which is the same stack with a layer of HfO₂, less this stack's.", "check_against_measurements": "This method missed its check: for six elements, differences between mean shifts were 0.32 V off, where 0.25 was allowed and predicting no change gives 0.44. That supports a large change's direction, and not its size. The other quantities are unchecked. No measured shift was compared for B. Measured with Sr alone, in other stacks: the most negative of five caps of unknown dose (Kirsch et al., Applied Physics Letters, 2008), whose shifts were 0.25 to 0.6 V in size (Sivasubramani et al., VLSI Symposium 2007).", "limits": "There is no silicon channel, gate metal or fixed charge, and the layer was put at the interface by hand. The potentials have no explicit long-range electrostatics. PET-MAD's energies favour large dipoles more than r²SCAN's do, so it probably exaggerates differences between layers. The slab's free faces can set its gap. The melt's height is fixed by an assumed volume for each oxide, which the added thickness mostly repeats.", "note": "This is one small glass. Its step scatters from glass to glass by 0.6 to 1.2 V, depending on the layer, so only the mean of many is a prediction. A state's shares are as the DFT code divides it among the atoms, and another division would give other shares.", "zero_of_the_shifts": "The blank only adds HfO₂ to HfO₂, which should shift nothing, yet its vacuum step lies 0.26 ± 0.05 V from that of the stack with no layer, for an unknown cause. So the zero of these shifts is unsure by about that much, and those from the blank were mostly more negative than the measured ones.", "threshold_shift_of_all_cells_V": {"mean": -0.932, "standard_error": 0.089, "cells": 127, "mean_from_the_stack_with_no_layer": -0.661}, "r2SCAN": {"vacuum_step_hafnia_less_silica_eV": -1.009, "slab_gap_eV": 3.975, "highest_filled_state_shares": {"Si": 0.05, "O": 0.94, "Hf": 0.0, "Sr": 0.01, "B": 0.0}, "lowest_empty_state_shares": {"Si": 0.01, "O": 0.42, "Hf": 0.53, "Sr": 0.04, "B": 0.0}, "threshold_shift_V": -0.824, "largest_force_left_eV_per_angstrom": 0.109, "dopants": {"B": {"effective_coordination_number": 2.92, "oxygen_bond_angstrom": 1.373, "share_of_its_oxygens_on_Si": 0.33, "share_of_its_oxygens_on_Hf": 0.5}, "Sr": {"effective_coordination_number": 5.27, "oxygen_bond_angstrom": 2.528, "share_of_its_oxygens_on_Si": 0.73, "share_of_its_oxygens_on_Hf": 0.38}}, "Si_O_Si_bridges": 40, "oxygens_on_one_Si": 16, "O_O_bonds": 0}, "structure_from_the_learned_potentials": {"cell_angstrom": [10.5, 10.5, 29.0], "elements": "Si O O O O Si O Si O O O O O O O O Si O O O O Si Si O Si Si Si Si O O O O O O O O O Si O O O Si Si O O O Si O Si Si Si Si O O Si O O O O O O O Si Si O O Si Si O Si O O Hf O O O Hf O O Hf O Hf Hf Hf O O O Hf Hf Hf O O O O O O O O O O O Hf O Hf Hf O O O Hf Hf O Hf O Hf O O O O O Hf Hf O O O O O Hf O O O O Hf Hf O Hf O O O O O O O Hf Hf O O Sr B Sr O Sr Sr O Sr O O O Sr O O B", "tags": "11111001100110100000000001110111011111111100100110011011011010110000000121211111112121121212121212212222112111111121222221222111221221112222122211111111111111111", "positions_angstrom": [[1.049, 9.683, 13.609], [7.756, 5.12, 11.631], [5.498, 2.422, 15.137], [1.57, 8.705, 14.75], [4.039, 10.428, 10.491], [8.188, 0.898, 6.833], [1.486, 5.811, 5.184], [2.521, 0.12, 11.093], [10.433, 9.21, 12.529], [5.612, 6.841, 7.181], [10.018, 4.666, 8.443], [1.109, 3.779, 10.504], [10.44, 5.629, 11.967], [2.063, 1.444, 7.804], [8.911, 9.106, 10.307], [3.98, 1.221, 5.856], [5.26, 0.381, 6.426], [0.76, 6.857, 7.5], [5.217, 0.581, 8.027], [10.128, 4.132, 5.937], [8.543, 2.496, 7.16], [6.962, 6.324, 7.979], [1.515, 7.2, 6.093], [6.756, 0.891, 6.021], [4.861, 9.972, 9.135], [4.067, 4.934, 12.686], [0.565, 2.334, 10.898], [7.07, 2.79, 15.169], [9.312, 0.175, 5.859], [2.01, 1.643, 11.385], [6.017, 7.238, 11.354], [1.466, 6.056, 9.746], [3.102, 7.544, 6.307], [7.848, 10.02, 12.493], [3.344, 1.059, 14.451], [2.344, 9.874, 12.519], [6.309, 9.554, 9.781], [1.281, 5.244, 11.134], [1.6, 10.166, 9.856], [10.487, 1.652, 9.515], [6.533, 5.525, 9.33], [4.533, 1.926, 13.838], [1.259, 4.335, 5.898], [4.125, 8.691, 8.442], [4.464, 5.936, 13.835], [7.865, 5.227, 7.114], [2.407, 1.551, 6.174], [8.62, 7.48, 12.422], [8.914, 5.91, 12.449], [0.943, 5.465, 8.321], [9.067, 4.085, 7.192], [7.779, 9.151, 9.158], [5.446, 1.326, 12.698], [0.387, 9.993, 7.723], [8.927, 9.003, 11.952], [8.098, 1.956, 14.252], [1.448, 0.438, 5.478], [10.053, 2.326, 12.094], [2.381, 3.043, 16.383], [7.754, 7.709, 8.412], [0.277, 0.416, 14.472], [8.077, 10.421, 8.178], [6.32, 5.763, 10.952], [0.986, 3.927, 16.405], [0.643, 8.482, 5.541], [5.111, 9.277, 6.102], [0.287, 9.986, 6.1], [4.492, 8.036, 6.985], [2.027, 2.975, 5.44], [0.948, 0.635, 8.724], [1.867, 4.512, 7.401], [0.874, 7.441, 17.879], [8.588, 9.691, 22.277], [6.118, 6.418, 19.515], [4.707, 9.684, 23.764], [3.617, 2.781, 20.163], [10.303, 0.715, 19.713], [7.761, 2.419, 16.57], [1.04, 4.5, 17.976], [10.24, 4.379, 19.695], [3.636, 4.547, 18.203], [7.726, 6.099, 18.29], [0.753, 0.93, 23.374], [4.754, 8.037, 19.657], [7.473, 0.942, 21.994], [0.914, 2.423, 19.416], [6.152, 9.492, 19.672], [6.005, 0.937, 23.388], [7.521, 2.793, 18.572], [3.345, 6.175, 22.283], [9.371, 0.671, 17.871], [1.898, 9.677, 23.802], [0.921, 6.102, 20.03], [4.707, 6.179, 23.765], [3.613, 6.207, 20.191], [1.9, 6.175, 23.802], [5.718, 9.397, 15.024], [7.152, 6.191, 23.816], [1.902, 2.676, 23.801], [8.765, 7.905, 18.216], [4.757, 4.435, 21.8], [0.755, 7.928, 23.379], [4.753, 0.932, 21.802], [0.754, 4.428, 23.378], [9.269, 1.089, 15.753], [7.012, 4.405, 14.942], [4.71, 2.687, 23.757], [6.357, 8.626, 17.183], [5.045, 4.555, 19.693], [10.302, 7.894, 19.595], [1.115, 5.136, 15.401], [5.022, 0.825, 19.687], [3.66, 7.645, 18.002], [2.644, 2.679, 18.407], [10.0, 0.942, 21.79], [10.383, 2.793, 16.01], [10.005, 7.936, 21.795], [4.758, 7.927, 21.805], [9.958, 9.691, 23.748], [6.004, 4.437, 23.39], [8.59, 6.191, 22.283], [3.706, 9.718, 20.2], [7.475, 7.939, 21.997], [7.153, 2.689, 23.81], [7.15, 9.689, 23.807], [6.621, 0.978, 18.347], [2.311, 6.231, 18.547], [8.818, 9.738, 20.113], [2.226, 0.928, 21.986], [9.959, 6.186, 23.756], [8.904, 2.655, 20.114], [8.588, 2.692, 22.279], [3.343, 9.678, 22.285], [8.87, 6.095, 20.081], [7.699, 9.734, 18.3], [8.892, 5.562, 14.061], [10.002, 4.439, 21.794], [2.231, 7.926, 21.993], [7.475, 4.444, 21.999], [2.227, 4.427, 21.988], [3.741, 1.06, 18.114], [9.961, 2.687, 23.75], [6.006, 7.935, 23.392], [3.343, 2.679, 22.28], [7.912, 9.951, 16.055], [8.897, 4.416, 18.219], [3.516, 9.693, 16.153], [6.626, 9.284, 15.978], [5.536, 9.182, 12.604], [6.355, 4.424, 18.025], [1.454, 2.569, 13.855], [7.66, 1.816, 11.873], [5.154, 4.708, 11.475], [4.492, 4.716, 15.811], [3.835, 3.421, 13.418], [0.863, 9.613, 19.62], [8.052, 6.147, 16.193], [10.409, 7.195, 15.662], [2.564, 5.283, 12.09], [6.068, 2.783, 19.974], [7.981, 5.388, 15.088]]}, "structure_after_r2SCAN": {"cell_angstrom": [10.5, 10.5, 29.0], "elements": "Si O O O O Si O Si O O O O O O O O Si O O O O Si Si O Si Si Si Si O O O O O O O O O Si O O O Si Si O O O Si O Si Si Si Si O O Si O O O O O O O Si Si O O Si Si O Si O O Hf O O O Hf O O Hf O Hf Hf Hf O O O Hf Hf Hf O O O O O O O O O O O Hf O Hf Hf O O O Hf Hf O Hf O Hf O O O O O Hf Hf O O O O O Hf O O O O Hf Hf O Hf O O O O O O O Hf Hf O O Sr B Sr O Sr Sr O Sr O O O Sr O O B", "tags": "11111001100110100000000001110111011111111100100110011011011010110000000121211111112121121212121212212222112111111121222221222111221221112222122211111111111111111", "positions_angstrom": [[1.149, 9.685, 13.573], [7.826, 5.145, 11.608], [5.677, 2.441, 15.072], [1.702, 8.712, 14.701], [4.075, 10.448, 10.48], [8.188, 0.898, 6.833], [1.486, 5.811, 5.184], [2.564, 0.146, 11.061], [10.526, 9.196, 12.5], [5.612, 6.841, 7.181], [10.018, 4.666, 8.443], [1.168, 3.799, 10.412], [10.51, 5.656, 11.886], [2.063, 1.444, 7.804], [8.961, 9.092, 10.271], [3.98, 1.221, 5.856], [5.26, 0.381, 6.426], [0.76, 6.857, 7.5], [5.217, 0.581, 8.027], [10.128, 4.132, 5.937], [8.543, 2.496, 7.16], [6.962, 6.324, 7.979], [1.515, 7.2, 6.093], [6.756, 0.891, 6.021], [4.861, 9.972, 9.135], [4.14, 4.941, 12.659], [0.646, 2.37, 10.869], [7.244, 2.822, 15.104], [9.312, 0.175, 5.859], [2.098, 1.684, 11.313], [6.109, 7.267, 11.332], [1.538, 6.074, 9.711], [3.102, 7.544, 6.307], [7.967, 10.055, 12.45], [3.548, 1.037, 14.367], [2.407, 9.918, 12.484], [6.317, 9.546, 9.771], [1.356, 5.247, 11.085], [1.625, 10.171, 9.846], [10.497, 1.652, 9.53], [6.559, 5.523, 9.325], [4.711, 1.946, 13.775], [1.259, 4.335, 5.898], [4.125, 8.691, 8.442], [4.515, 5.968, 13.792], [7.865, 5.227, 7.114], [2.407, 1.551, 6.174], [8.692, 7.497, 12.396], [9.001, 5.932, 12.403], [0.943, 5.465, 8.321], [9.067, 4.085, 7.192], [7.791, 9.147, 9.157], [5.616, 1.397, 12.605], [0.387, 9.993, 7.723], [9.02, 9.011, 11.918], [8.269, 2.002, 14.177], [1.448, 0.438, 5.478], [10.187, 2.391, 12.105], [2.606, 3.022, 16.32], [7.754, 7.709, 8.412], [0.42, 0.436, 14.411], [8.077, 10.421, 8.178], [6.388, 5.785, 10.946], [1.224, 3.924, 16.349], [0.643, 8.482, 5.541], [5.111, 9.277, 6.102], [0.287, 9.986, 6.1], [4.492, 8.036, 6.985], [2.027, 2.975, 5.44], [0.948, 0.635, 8.724], [1.867, 4.512, 7.401], [1.102, 7.416, 17.81], [8.89, 9.699, 22.208], [6.381, 6.437, 19.451], [5.009, 9.692, 23.694], [3.901, 2.782, 20.084], [10.556, 0.729, 19.635], [7.95, 2.468, 16.5], [1.292, 4.5, 17.914], [10.504, 4.393, 19.627], [3.884, 4.543, 18.135], [7.979, 6.109, 18.239], [1.055, 0.938, 23.305], [5.018, 8.048, 19.584], [7.775, 0.95, 21.925], [1.191, 2.416, 19.352], [6.42, 9.495, 19.6], [6.306, 0.945, 23.319], [7.782, 2.808, 18.518], [3.647, 6.183, 22.214], [9.597, 0.718, 17.793], [2.2, 9.685, 23.733], [1.198, 6.118, 19.978], [5.009, 6.187, 23.696], [3.886, 6.215, 20.118], [2.202, 6.183, 23.733], [5.919, 9.447, 14.952], [7.454, 6.199, 23.747], [2.204, 2.684, 23.732], [9.003, 7.919, 18.143], [5.059, 4.443, 21.731], [1.057, 7.936, 23.31], [5.055, 0.94, 21.733], [1.056, 4.436, 23.309], [9.443, 1.126, 15.688], [7.159, 4.44, 14.89], [5.012, 2.695, 23.688], [6.57, 8.676, 17.11], [5.306, 4.563, 19.62], [10.56, 7.908, 19.516], [1.375, 5.14, 15.354], [5.289, 0.835, 19.619], [3.9, 7.646, 17.937], [2.912, 2.667, 18.342], [10.302, 0.95, 21.721], [10.599, 2.822, 15.939], [10.306, 7.944, 21.726], [5.059, 7.935, 21.736], [10.259, 9.699, 23.679], [6.306, 4.445, 23.321], [8.892, 6.199, 22.214], [3.98, 9.729, 20.128], [7.777, 7.947, 21.928], [7.455, 2.697, 23.741], [7.452, 9.697, 23.738], [6.883, 0.999, 18.305], [2.566, 6.23, 18.486], [9.086, 9.752, 20.037], [2.528, 0.936, 21.917], [10.261, 6.194, 23.687], [9.189, 2.665, 20.048], [8.89, 2.7, 22.21], [3.645, 9.686, 22.216], [9.148, 6.108, 20.011], [7.947, 9.749, 18.228], [9.046, 5.566, 14.006], [10.304, 4.447, 21.725], [2.533, 7.934, 21.924], [7.777, 4.452, 21.93], [2.529, 4.435, 21.919], [4.013, 1.06, 18.037], [10.263, 2.695, 23.681], [6.308, 7.943, 23.323], [3.645, 2.687, 22.211], [8.119, 9.996, 15.979], [9.16, 4.433, 18.156], [3.725, 9.687, 16.094], [6.83, 9.335, 15.907], [5.663, 9.253, 12.554], [6.61, 4.436, 17.974], [1.638, 2.557, 13.81], [7.822, 1.839, 11.801], [5.219, 4.741, 11.452], [4.671, 4.736, 15.746], [3.977, 3.431, 13.395], [1.116, 9.631, 19.512], [8.246, 6.162, 16.14], [10.611, 7.164, 15.61], [2.621, 5.222, 12.064], [6.355, 2.809, 19.929], [8.144, 5.408, 15.038]]}, "run_times": ["melt and quench of 2 cells with the learned potential PET-MAD, 64 runs (161 atoms): 2,542 to 6,473 s each on 4 vCPUs (AMD EPYC, Intel Xeon).", "r²SCAN relaxation, 127 runs (161 atoms): 115 to 875 s each on 16 vCPUs (AMD EPYC, Intel Xeon).", "HSE06 single point, 4 runs (161 atoms): 391 to 465 s each on 16 vCPUs (AMD EPYC)."]}